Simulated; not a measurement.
{"formula": "MnSn2", "space_group": "I4/mcm", "property": "a calculation that gave no result", "of": {"calculation": "magnetocrystalline anisotropy", "settings": {"functional": "r2SCAN", "self-consistent": false}}, "method": {"name": "magnetocrystalline anisotropy, for the crystal as relaxed in r²SCAN", "program": "dft"}, "notes": ["The remaining notes are on the crystal's structure and ground state.", "A crystal with this formula and space group has been made, but this one began from another, predicted structure, and needn't have the same arrangement of atoms.", "r²SCAN puts grey tin, the reference for Sn, about 0.1 eV per atom too far below white tin, the metal (against the real difference in Mehl et al., arXiv:2010.07168). So a metal's formation energy can be about 0.1 eV too high for each Sn atom, as our fit to measured intermetallics also finds, with a wide scatter. That changes its energy above the hull only where elemental Sn is a competing phase.", "r²SCAN can give a metal moments that are too large, or that the real one lacks, and can choose the wrong order.", "r²SCAN's large moments on Mn made several metals' volumes over 5% too large in our tests."], "caution": "The crystal's structure or ground state is in some doubt; see the notes after the results.", "structure": {"cell": {"a": 6.701, "c": 11.579}, "sites": [["Mn", "4a", 0, 0, 0.25], ["Mn", "4c", 0, 0, 0], ["Sn", "16l", 0.1612, 0.6612, 0.1311]], "relaxed_in": "r²SCAN", "starting_structure": "a calculated one from the Alexandria database"}, "ground_state": {"method": "r²SCAN", "program": "dft", "energy_above_hull_meV_per_atom": 62, "magnetic_order": "antiferromagnetic"}, "notes_on_the_results": {"notes": ["The anisotropy is not settled, since spin–orbit coupling cants the spins or mixes the levels too strongly for second variation to hold. Second variation gives K = 16.62 MJ/m³, which isn't given as a value. Spin–orbit coupling is added to the collinear state by second variation. In r²SCAN the spin moments within atomic spheres are Mn1 ±3.59, Mn2 ±3.90 μB. The finest k-mesh has 1,728 points, with 146 empty bands and a smearing of 0.1 eV.", "The remaining notes are on the crystal's structure and ground state.", "Another structure of this formula, a measured one (COD 2207460) in space group I4/mcm too but with its atoms arranged differently, lies 12 meV per atom below the crystal.", "In its magnetic order, a distortion shifts atoms by up to 0.03 Å, which is averaged out in the structure that is given."]}, "run_times": {"this_calculation": ["r²SCAN single point with force-theorem magnetic anisotropy, 2 runs (12 atoms, 6×6×6 k-mesh, spin-polarised): 74 s and 9.2 min (12×12×12 k-mesh for the non-self-consistent bands) on 16 vCPUs (AMD EPYC).", "pymatgen, Ewald sums of magnetic dipoles: 2 s on 4 vCPUs (Intel Xeon).", "Together these used 2.8 vCPU-hours."]}}